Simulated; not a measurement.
{"formula": "Sr2Pd4Sn3Sb", "space_group": "P-4m2", "property": "orbital make-up of the electronic states", "method": {"name": "r²SCAN, with Löwdin's projections of the states", "program": "our DFT code", "known_error": "In our tests on 61 crystals, our DFT code and VASP agreed within 0.05 eV on a centre and 1 point on a share nine times in ten, but another choice of orbitals often changes a share by 10 to 60% of itself, and typically moves a centre by 0.1 eV, or by 0.3 for an early metal's d and 0.7 for a metal's p."}, "notes": ["Our DFT code projects the states on free atoms' orbitals, made orthogonal by Löwdin's method, and our own script averages over energy, so counts and shares are approximate.", "A shell's centre is the mean energy of the middle 80% of its filled states, over all its element's atoms, and its marks are the means around their 10% and 90% points. Its count includes its share of the bonds, so a formally empty shell has one too.", "Energies are from the Fermi level, and states are counted down to −12 eV, or −17 for Sn 5s, Sn 5p, Sb 5s and Sb 5p. A shell may have gaps between its marks, so its centre is a mean and needn't be a level. Weight in a distant band can pull a mark far out, and the centre too.", "Densities of states are of both spins, and are converged to about 5%, except beside narrow peaks and in dips. Those at the Fermi level are averaged over about 0.1 eV, so beside a steep edge they take in its tail.", "The rest of the states lies in shells that aren't named, such as most elements' outer s, or in no orbital, as between the atoms. Most metals' empty p shells aren't projected on, so their neighbours' counts and shares take in part of that weight.", "The empty d shell of Sr is projected on for the shares, and not for the counts.", "The d shell of Sr is wide enough to take in part of the neighbours' states, so its weight at the Fermi level can be too high.", "These states are calculated without spin–orbit coupling, which would split Sb 5p and Sn 5p."], "values": {"filled_shells": {"Pd 4d": {"electrons_per_atom": 9.4, "centre_eV": -3.29, "lower_mark_eV": -4.5, "upper_mark_eV": -2.0}, "Sn 5s": {"electrons_per_atom": 1.5, "centre_eV": -7.5, "lower_mark_eV": -8.8, "upper_mark_eV": -2.0}, "Sn 5p": {"electrons_per_atom": 2.9, "centre_eV": -2.77, "lower_mark_eV": -5.0, "upper_mark_eV": -0.4}, "Sb 5s": {"electrons_per_atom": 1.7, "centre_eV": -9.67, "lower_mark_eV": -11.0, "upper_mark_eV": -3.4}, "Sb 5p": {"electrons_per_atom": 3.6, "centre_eV": -3.3, "lower_mark_eV": -6.1, "upper_mark_eV": -0.7}}, "states_at_the_fermi_level_per_eV_per_atom": 0.45, "mean_states_per_eV_per_atom_in_ranges_from_the_fermi_level": {"−1.5 to 0 eV": 0.51, "−0.3 to 0 eV": 0.47, "0 to 0.3 eV": 0.43, "0 to 1.5 eV": 0.38}, "shares_at_the_fermi_level_percent": {"Sn 5p": 39, "Pd 4d": 22, "Sr 4d": 18, "Sb 5p": 8, "Sn 5s": 4, "Sb 5s": 1, "the rest": 7}, "states_at_the_fermi_level_per_eV_per_atom_of_its_element": {"Sr 4d": 0.41, "Pd 4d": 0.25, "Sn 5s": 0.063, "Sn 5p": 0.58, "Sb 5s": 0.047, "Sb 5p": 0.36}}, "structure": {"cell": {"a": 4.709, "c": 10.573}, "sites": [["Sr", "2g", 0, 0.5, 0.2464], ["Pd", "1a", 0, 0, 0], ["Pd", "1b", 0.5, 0.5, 0], ["Pd", "2g", 0, 0.5, 0.6291], ["Sn", "1c", 0.5, 0.5, 0.5], ["Sn", "2g", 0, 0.5, 0.8814], ["Sb", "1d", 0, 0, 0.5]], "relaxed_in": "r²SCAN", "starting_structure": "a calculated one from the Alexandria database"}, "ground_state": {"method": "r²SCAN", "program": "our DFT code", "energy_above_hull_meV_per_atom": 25, "magnetic_order": "none"}, "notes_on_the_results": {"notes": ["Within 1.5 eV of the Fermi level the density of states, per eV and atom and averaged over about 0.1 eV, is highest (0.60) at −0.95 eV. Within 1.5 eV of the Fermi level it is lowest (0.27) at +1.40 eV."]}, "run_times": {"this_property": ["Our DFT code, r²SCAN single point with density of states, 2 runs (10 atoms, 256 k-points, 1,372-point k-mesh for the density of states): 49 to 55 s each on 16 vCPUs (AMD EPYC).", "Of these, the runs added for the analysis of the shells (methods run: r²SCAN) used 15 vCPU-minutes.", "Of these, the runs added for the analysis of the Fermi level (methods run: r²SCAN) used 13 vCPU-minutes.", "A calculation may also rest on runs that weren't added for it."]}}